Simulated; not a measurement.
{"formula": "V4Rh5Sb5", "space_group": "I-4", "property": "band gap", "method": {"name": "HSE06, without phonons or spin–orbit coupling, but for the values that name the coupling", "program": "dft", "known_error": "In our tests on 13 compounds of Ru, Rh or Os without moments, to which it gave under 2.3 eV, HSE06's gap was always wider than the measured one, by 0.35 eV on average."}, "notes": ["The change that spin–orbit coupling makes to the gap is from HSE06 made self-consistent with it.", "Coordinates of k are in the reciprocal axes of the conventional cell."], "values": {"band_gap_eV": 1.25, "gap_type": "indirect", "valence_top_at": "zone-boundary point k = (0.5, 0, 0.5)", "conduction_bottom_at": "zone-boundary point k = (0.5, 0.5, 0)", "least_direct_gap_eV": 1.42, "least_direct_gap_at": "zone-boundary point k = (0.5, 0, 0.5)", "band_gap_with_spin_orbit_eV": 1.22, "least_direct_gap_with_spin_orbit_eV": 1.4}, "structure": {"cell": {"a": 9.46, "c": 6.021}, "sites": [["V", "8g", 0.0984, 0.2001, 0.2566], ["Rh", "2a", 0, 0, 0], ["Rh", "8g", 0.1078, 0.7155, 0.4729], ["Sb", "2c", 0, 0.5, 0.25], ["Sb", "8g", 0.0868, 0.2163, 0.7618]], "relaxed_in": "r²SCAN", "starting_structure": "a calculated one from the Open Quantum Materials Database"}, "ground_state": {"method": "r²SCAN", "program": "dft", "energy_above_hull_meV_per_atom": 0, "band_gap_eV": 0.58, "band_gap_with_spin_orbit_eV": 0.57, "magnetic_order": "none"}, "run_times": {"this_property": ["HSE06 single point with band energies, 2 runs (14 atoms): 20 s (3×3×3 k-mesh, bands at 2 k-points) and 94 s (81 k-points, bands at 4 k-points) on 16 vCPUs.", "HSE06+SOC single point with band energies (14 atoms, 3×3×3 k-mesh, bands at 2 k-points): 3.9 min on 32 vCPUs (Intel Xeon).", "Together these used 2.6 vCPU-hours."]}}